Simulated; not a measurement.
{"material": "amorphous SiO₂/largely crystalline HfO₂ with an oxide layer of 50% Al and 50% Ta, at 10.9×10¹⁴ cations/cm²", "family": "thinner and thicker dipole layers between amorphous silica and largely crystalline hafnia", "design": {"dopant": "Ta", "codopant": "Al", "share": 50, "cations": 12}, "added_cations_1e14_per_cm2": {"Al": 5.44, "Ta": 5.44}, "method": "Learned potentials made this structure. NEP89 quenched the two films, and PET-MAD relaxed them, and then, with every mass set to 25 u, melted the middle of the stack at 5000 K, held it at 3200 K for 4.5 ps, cooled it to 1400 K in 9 ps and then to 100 K, and relaxed it. r²SCAN at 500 eV (PAW, Γ point, dipole correction) then relaxed it for up to 12 steps, towards 0.12 eV/Å. Atoms tagged 0 stayed where the potentials put them, and those tagged 2 moved as one body. The undoped stacks' and crystalline oxides' values were calculated beforehand in the DFT code, with the same PAW files. A threshold shift is the vacuum step of a blank, which is the same stack with a layer of HfO₂, less this stack's. The blank's layer has as many cations as this one. What HSE06 adds to the blank is taken from a blank with eight. No cell was tested for whether bonds still join the silica to the hafnia.", "check_against_measurements": "At this dose the method failed its check. With La, Al and Y, mean shifts from the blank were 0.37 V off, where predicting no shift gives 0.29, though the three came out in the measured order. From the stack with no layer, which wasn't the check's zero, they were 0.20 V off. The measured values were interpolated or scaled from other doses, and the other elements and quantities are unchecked at this one. Measured with Al alone, in other stacks: +40 mV for each 10¹⁴/cm² (Suarez-Segovia et al., IEEE Electron Device Letters), and +0.12 V for 0.56 nm of its oxide (Zheng et al., IEEE Transactions on Electron Devices, 2022). Measured with Ta alone, in other stacks: about +0.1 V from a cap of unknown dose (Sato et al., VLSI Symposium 2008).", "limits": "There is no silicon channel, gate metal or fixed charge, and the layer was put at the interface by hand. The potentials have no explicit long-range electrostatics. PET-MAD's energies favour large dipoles more than r²SCAN's do, so it probably exaggerates differences between layers. The slab's free faces can set its gap. The melt's height is fixed by an assumed volume for each oxide, which the added thickness mostly repeats.", "note": "This is one small glass. Its step scatters from glass to glass by 0.6 to 1.2 V, depending on the layer, so only the mean of many is a prediction. A state's shares are as the DFT code divides it among the atoms, and another division would give other shares.", "zero_of_the_shifts": "The blank only adds HfO₂ to HfO₂, which should shift nothing, yet its vacuum step lies 0.41 ± 0.05 V from that of the stack with no layer, for an unknown cause. So the zero of these shifts is unsure by about that much, and those from the blank were mostly more negative than the measured ones.", "threshold_shift_of_all_cells_V": {"mean": 0.024, "standard_error": 0.073, "cells": 128, "mean_from_the_stack_with_no_layer": 0.434}, "r2SCAN": {"vacuum_step_hafnia_less_silica_eV": -0.348, "slab_gap_eV": 3.044, "highest_filled_state_shares": {"O": 0.95, "Si": 0.0, "Hf": 0.05, "Ta": 0.0, "Al": 0.0}, "lowest_empty_state_shares": {"O": 0.33, "Si": 0.04, "Hf": 0.0, "Ta": 0.63, "Al": 0.0}, "threshold_shift_V": -0.794, "largest_force_left_eV_per_angstrom": 0.103, "dopants": {"Al": {"effective_coordination_number": 4.19, "oxygen_bond_angstrom": 1.802, "share_of_its_oxygens_on_Si": 0.18, "share_of_its_oxygens_on_Hf": 0.5}, "Ta": {"effective_coordination_number": 4.71, "oxygen_bond_angstrom": 1.927, "share_of_its_oxygens_on_Si": 0.26, "share_of_its_oxygens_on_Hf": 0.41}}, "Si_O_Si_bridges": 43, "oxygens_on_one_Si": 10, "O_O_bonds": 0}, "structure_from_the_learned_potentials": {"cell_angstrom": [10.5, 10.5, 31.0], "elements": "O O O O O O Si O Si Si Si O O O O O Si Si Si O O O O O O Si Si Si O O O Si O O O O Si O O O O Si O O O O Si Si O O Si Si O O Si O O O O O Si Si Si Si O O O Si O O O Si O O Hf O O Hf O Hf O O O Hf O Hf O O O O Hf O Hf Hf Hf Hf O O O O O O Hf O O O Hf O Hf O O O O Hf O O Hf Hf O O O Hf O O Hf O Hf O O O Hf Hf O O O Hf Hf O O O O Hf O O O O Ta O O O O Ta Al O O Ta O O O Ta Ta Al O O Ta O Al O O O O O O O Al Al O O Al O", "tags": "101110011011010001010010011000100001011110010000100011110011111001010101211122122221221112212111211211222111121122221212211221122111221221112221111111111111111111111111111111111111", "positions_angstrom": [[7.901, 2.517, 10.294], [5.072, 6.774, 6.75], [5.645, 6.064, 10.164], [0.068, 3.379, 12.54], [1.267, 8.296, 12.078], [7.881, 7.636, 6.413], [1.552, 8.604, 6.755], [5.64, 8.707, 10.756], [4.111, 5.614, 10.064], [4.148, 9.952, 6.588], [5.843, 10.318, 10.797], [3.324, 6.804, 10.859], [2.979, 3.093, 6.657], [3.529, 2.964, 13.331], [3.766, 5.393, 8.48], [9.77, 1.144, 8.845], [4.413, 2.364, 6.889], [7.858, 6.038, 12.299], [8.202, 1.289, 9.249], [3.932, 4.188, 10.864], [1.189, 4.68, 8.239], [5.832, 3.13, 6.581], [2.313, 0.212, 12.037], [2.469, 7.542, 7.62], [9.342, 5.638, 5.692], [1.773, 6.971, 11.283], [2.515, 3.101, 14.656], [9.357, 4.074, 6.138], [6.7, 7.83, 8.605], [0.802, 9.751, 7.619], [1.003, 6.891, 9.883], [0.252, 5.694, 9.1], [4.373, 0.968, 6.041], [9.897, 6.681, 8.1], [2.63, 5.498, 6.157], [7.426, 4.552, 11.806], [3.447, 0.871, 9.042], [6.175, 0.206, 12.32], [0.499, 9.945, 10.246], [5.746, 2.739, 12.227], [1.406, 5.633, 12.131], [7.42, 2.819, 6.861], [1.883, 1.278, 8.859], [4.808, 5.227, 13.062], [0.444, 3.66, 6.051], [4.423, 2.023, 8.477], [1.805, 4.212, 6.782], [0.62, 0.262, 8.858], [7.751, 7.11, 11.078], [3.784, 10.035, 8.181], [9.432, 7.019, 6.56], [6.34, 7.835, 7.027], [1.588, 1.752, 14.311], [10.098, 4.818, 10.327], [6.451, 7.463, 10.147], [5.76, 4.801, 15.429], [8.34, 2.939, 5.452], [7.462, 1.465, 7.794], [6.958, 6.481, 13.564], [4.396, 0.521, 10.385], [4.478, 3.849, 12.348], [10.485, 4.895, 11.926], [5.606, 5.931, 14.312], [3.541, 6.37, 7.205], [8.438, 3.956, 7.537], [7.241, 0.116, 9.916], [2.795, 9.296, 5.883], [7.37, 2.96, 11.752], [5.598, 9.187, 6.463], [10.428, 0.128, 12.865], [0.24, 7.899, 6.016], [0.978, 9.882, 11.774], [7.858, 3.061, 23.529], [2.13, 5.881, 17.444], [2.604, 6.668, 21.383], [9.083, 8.114, 17.415], [7.857, 10.062, 23.53], [4.019, 1.308, 24.026], [0.82, 3.524, 21.099], [1.354, 6.556, 25.122], [7.902, 1.31, 25.487], [10.386, 6.558, 23.728], [10.385, 3.058, 23.73], [2.812, 3.046, 21.252], [2.649, 4.807, 25.498], [1.354, 3.056, 25.122], [9.185, 8.157, 21.877], [3.883, 8.288, 21.905], [9.0, 1.227, 21.781], [7.901, 4.809, 25.485], [6.609, 3.056, 25.116], [3.584, 7.117, 19.553], [9.271, 4.808, 24.014], [10.248, 1.901, 20.411], [5.045, 4.925, 19.716], [8.044, 9.942, 21.357], [0.208, 1.307, 25.542], [4.172, 0.208, 14.245], [2.841, 4.56, 19.637], [5.462, 1.306, 25.547], [5.793, 6.314, 20.946], [6.497, 0.063, 20.201], [1.355, 10.056, 25.122], [0.207, 4.808, 25.544], [2.608, 6.56, 23.54], [9.016, 6.654, 19.781], [0.701, 5.492, 16.127], [8.99, 5.01, 21.87], [4.956, 1.23, 19.606], [10.384, 10.057, 23.731], [3.828, 1.29, 21.825], [1.387, 1.005, 20.982], [5.132, 10.057, 23.735], [6.608, 6.556, 25.115], [2.649, 1.31, 25.499], [5.461, 8.306, 25.547], [5.32, 8.371, 20.177], [9.272, 1.307, 24.014], [0.805, 6.217, 20.628], [2.606, 3.062, 23.539], [7.859, 6.561, 23.529], [7.743, 6.603, 21.458], [4.577, 4.272, 17.755], [2.649, 8.309, 25.496], [4.021, 8.307, 24.025], [6.705, 8.45, 21.642], [7.869, 6.424, 17.998], [5.461, 4.807, 25.547], [7.901, 8.308, 25.484], [9.52, 3.636, 19.393], [2.637, 10.03, 21.434], [9.429, 3.06, 17.412], [0.207, 8.306, 25.544], [5.132, 3.057, 23.735], [9.529, 9.616, 19.94], [6.608, 10.056, 25.116], [9.272, 8.307, 24.014], [1.387, 8.472, 21.348], [3.583, 4.871, 21.902], [6.537, 7.832, 18.756], [5.133, 6.556, 23.733], [4.019, 4.806, 24.026], [2.606, 10.063, 23.54], [4.609, 7.223, 14.656], [5.907, 9.408, 15.659], [6.832, 5.019, 18.891], [10.003, 1.919, 13.602], [2.925, 2.141, 19.082], [0.891, 8.324, 18.721], [2.175, 9.314, 14.574], [9.408, 5.819, 12.722], [5.745, 3.07, 16.46], [0.452, 8.885, 15.134], [10.04, 1.287, 18.462], [3.406, 8.476, 16.988], [4.118, 8.888, 15.35], [8.256, 10.353, 17.157], [5.027, 3.088, 20.433], [9.397, 5.125, 17.014], [9.931, 9.797, 17.977], [7.784, 8.851, 16.025], [10.441, 7.907, 20.365], [3.916, 9.944, 19.812], [7.492, 3.088, 17.019], [2.742, 3.643, 17.963], [1.594, 4.395, 14.697], [2.514, 0.335, 13.74], [5.998, 2.063, 14.919], [7.209, 7.063, 16.177], [5.319, 1.665, 17.735], [0.62, 7.2, 15.332], [9.14, 9.04, 14.772], [9.648, 2.324, 15.329], [0.554, 9.976, 16.519], [2.419, 7.504, 18.176], [5.487, 1.19, 13.537], [0.981, 3.505, 17.239], [3.386, 2.949, 16.019], [10.152, 4.874, 20.553], [8.243, 2.169, 12.876]]}, "structure_after_r2SCAN": {"cell_angstrom": [10.5, 10.5, 31.0], "elements": "O O O O O O Si O Si Si Si O O O O O Si Si Si O O O O O O Si Si Si O O O Si O O O O Si O O O O Si O O O O Si Si O O Si Si O O Si O O O O O Si Si Si Si O O O Si O O O Si O O Hf O O Hf O Hf O O O Hf O Hf O O O O Hf O Hf Hf Hf Hf O O O O O O Hf O O O Hf O Hf O O O O Hf O O Hf Hf O O O Hf O O Hf O Hf O O O Hf Hf O O O Hf Hf O O O O Hf O O O O Ta O O O O Ta Al O O Ta O O O Ta Ta Al O O Ta O Al O O O O O O O Al Al O O Al O", "tags": "101110011011010001010010011000100001011110010000100011110011111001010101211122122221221112212111211211222111121122221212211221122111221221112221111111111111111111111111111111111111", "positions_angstrom": [[7.925, 2.534, 10.258], [5.072, 6.774, 6.75], [5.711, 6.05, 10.15], [0.166, 3.397, 12.502], [1.362, 8.301, 12.032], [7.881, 7.636, 6.413], [1.552, 8.604, 6.755], [5.702, 8.689, 10.787], [4.174, 5.616, 10.046], [4.148, 9.952, 6.588], [5.882, 10.308, 10.783], [3.39, 6.83, 10.797], [2.979, 3.093, 6.657], [3.641, 2.984, 13.264], [3.766, 5.393, 8.48], [9.77, 1.144, 8.845], [4.413, 2.364, 6.889], [7.982, 6.071, 12.248], [8.202, 1.289, 9.249], [4.002, 4.186, 10.824], [1.189, 4.68, 8.239], [5.832, 3.13, 6.581], [2.388, 0.236, 11.948], [2.469, 7.542, 7.62], [9.342, 5.638, 5.692], [1.844, 6.978, 11.232], [2.644, 3.129, 14.592], [9.357, 4.074, 6.138], [6.7, 7.83, 8.605], [0.802, 9.751, 7.619], [1.03, 6.89, 9.856], [0.252, 5.694, 9.1], [4.373, 0.968, 6.041], [9.897, 6.681, 8.1], [2.63, 5.498, 6.157], [7.566, 4.57, 11.794], [3.447, 0.871, 9.042], [6.263, 0.232, 12.279], [0.52, 9.932, 10.232], [5.859, 2.772, 12.183], [1.507, 5.626, 12.064], [7.42, 2.819, 6.861], [1.883, 1.278, 8.859], [4.919, 5.265, 12.978], [0.444, 3.66, 6.051], [4.423, 2.023, 8.477], [1.805, 4.212, 6.782], [0.62, 0.262, 8.858], [7.86, 7.106, 10.996], [3.784, 10.035, 8.181], [9.432, 7.019, 6.56], [6.34, 7.835, 7.027], [1.711, 1.787, 14.239], [10.123, 4.82, 10.326], [6.51, 7.455, 10.15], [5.939, 4.855, 15.315], [8.34, 2.939, 5.452], [7.462, 1.465, 7.794], [7.057, 6.562, 13.464], [4.439, 0.504, 10.358], [4.587, 3.871, 12.3], [10.573, 4.908, 11.908], [5.726, 5.984, 14.219], [3.541, 6.37, 7.205], [8.438, 3.956, 7.537], [7.268, 0.096, 9.887], [2.795, 9.296, 5.883], [7.476, 2.984, 11.738], [5.598, 9.187, 6.463], [10.543, 0.123, 12.844], [0.24, 7.899, 6.016], [1.058, 9.882, 11.741], [8.161, 3.178, 23.391], [2.357, 5.976, 17.332], [2.868, 6.792, 21.271], [9.296, 8.211, 17.295], [8.16, 10.179, 23.392], [4.322, 1.424, 23.888], [1.091, 3.662, 20.946], [1.657, 6.674, 24.983], [8.204, 1.426, 25.348], [10.689, 6.676, 23.59], [10.688, 3.175, 23.592], [3.079, 3.17, 21.137], [2.952, 4.924, 25.36], [1.657, 3.174, 24.984], [9.474, 8.261, 21.737], [4.162, 8.403, 21.765], [9.294, 1.328, 21.648], [8.204, 4.926, 25.346], [6.911, 3.173, 24.978], [3.854, 7.201, 19.421], [9.574, 4.925, 23.876], [10.53, 2.027, 20.299], [5.266, 5.06, 19.584], [8.321, 10.053, 21.238], [0.511, 1.424, 25.404], [4.293, 0.288, 14.172], [3.085, 4.658, 19.515], [5.765, 1.423, 25.409], [6.082, 6.422, 20.806], [6.767, 0.189, 20.099], [1.657, 10.173, 24.984], [0.51, 4.925, 25.406], [2.911, 6.677, 23.402], [9.283, 6.732, 19.648], [0.915, 5.578, 16.042], [9.278, 5.121, 21.742], [5.208, 1.333, 19.544], [10.687, 10.174, 23.593], [4.132, 1.396, 21.661], [1.655, 1.138, 20.916], [5.435, 10.174, 23.596], [6.911, 6.673, 24.977], [2.952, 1.427, 25.361], [5.764, 8.423, 25.409], [5.603, 8.485, 20.053], [9.574, 1.424, 23.876], [1.076, 6.339, 20.497], [2.909, 3.178, 23.401], [8.162, 6.678, 23.391], [8.024, 6.709, 21.342], [4.79, 4.346, 17.628], [2.952, 8.426, 25.358], [4.324, 8.424, 23.887], [6.995, 8.557, 21.505], [8.115, 6.497, 17.872], [5.764, 4.924, 25.409], [8.203, 8.425, 25.346], [9.74, 3.745, 19.29], [2.907, 10.149, 21.308], [9.64, 3.148, 17.341], [0.51, 8.423, 25.406], [5.435, 3.174, 23.596], [9.781, 9.689, 19.803], [6.911, 10.173, 24.978], [9.575, 8.424, 23.876], [1.665, 8.594, 21.193], [3.872, 5.004, 21.759], [6.794, 7.946, 18.616], [5.436, 6.673, 23.595], [4.322, 4.924, 23.888], [2.909, 10.18, 23.402], [4.735, 7.263, 14.573], [6.081, 9.476, 15.511], [7.042, 5.113, 18.723], [10.126, 1.925, 13.559], [3.148, 2.224, 18.977], [1.128, 8.414, 18.576], [2.335, 9.341, 14.451], [9.525, 5.868, 12.699], [5.96, 3.139, 16.385], [0.612, 8.94, 15.026], [10.265, 1.377, 18.36], [3.603, 8.568, 16.882], [4.281, 8.952, 15.236], [8.456, 10.439, 17.049], [5.26, 3.223, 20.294], [9.611, 5.203, 16.896], [10.145, 9.892, 17.85], [7.956, 8.931, 15.93], [10.709, 8.015, 20.229], [4.181, 10.044, 19.681], [7.708, 3.182, 16.922], [2.959, 3.715, 17.862], [1.746, 4.44, 14.605], [2.643, 0.38, 13.648], [6.187, 2.11, 14.85], [7.418, 7.134, 16.065], [5.542, 1.753, 17.653], [0.791, 7.259, 15.208], [9.298, 9.096, 14.665], [9.797, 2.359, 15.269], [0.738, 10.076, 16.366], [2.655, 7.584, 18.076], [5.632, 1.231, 13.506], [1.183, 3.596, 17.158], [3.548, 2.988, 15.929], [10.412, 5.002, 20.408], [8.357, 2.164, 12.827]]}, "run_times": ["melt and quench of 2 cells with the learned potential PET-MAD, 64 runs (180 atoms): 3,320 to 6,117 s each on 4 vCPUs (AMD EPYC, Intel Xeon).", "r²SCAN relaxation, 128 runs (180 atoms): 128 to 906 s each on 16 vCPUs (AMD EPYC, Intel Xeon).", "HSE06 single point, 4 runs (180 atoms): 454 to 671 s each on 16 vCPUs (AMD EPYC)."]}